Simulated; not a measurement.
{"step": "AlH3(N(CH3)3)* → AlH2(N(CH3)3)* + H*", "face": "RhAl(110)", "about": "Part of a network of reactions for the thermal atomic layer deposition of RhAl on itself. The slab was cut from the crystal at rev-vdW-DF2's lattice (a = 2.990 Å), and is 6.4 Å thick, with its lowest 50% of atoms held and Al and Rh outermost. In rev-vdW-DF2 it had the lowest surface energy of 8 endings of 5 low-index faces that aren't polar, each in its smallest cell, at chemical potentials midway between those of the film's equilibria with its two neighbouring solids. In rev-vdW-DF2's tests of this slab with Cl, CO and an adatom, a finer k-mesh than the energies' moved an energy of adsorption by up to 0.04 eV (2.3%), a wider cell (where the site was the same) by 0.009 eV (0.5%), and more held layers by 0.06 eV (3.7%), where the percentages are of those energies' mean size.", "method": "Plane-wave PAW DFT in our DFT code. rev-vdW-DF2 made the structures and vibrations, from starts that learned potentials proposed, and r²SCAN+rVV10, optB88-vdW and RPBE are single points on those structures. optB88-vdW is close kin to rev-vdW-DF2, so their agreement shows little, and RPBE has no dispersion, so it binds large fragments too weakly. A star marks what is adsorbed. Each fragment is alone in its cell on a clean face, where a film that grows is crowded and rough. Energies are electronic, with no zero-point energy unless they say so. The slab is Al32Rh32, with its lowest 32 atoms held, in a cell of 1.01 nm² by 25 Å, with a dipole correction. Its k-mesh is 2×2 shifted for structures and 3×3 for energies, which are extrapolated from a Gaussian smearing of 0.2 eV. Each energy had a search for lower electronic states. rev-vdW-DF2's also tested for a magnet, and the other methods have spin only where it found one. Wavenumbers are with the slab held still, so by the reduced mass the stretch of a bond to one of its atoms is too low, by up to about half where that atom is much the lighter. Reactants and products are each at their lowest found, and apart, from runs that aren't among those timed here. For a metal complex that any cycle doses, a whole silane, H2, O2, O3 and N2O, that is only among the forms in which it lands from the gas. Free molecules and solids were relaxed in rev-vdW-DF2 too, in cells and meshes of their own, and each method has one cutoff for them and the slab. Atoms count as bonded within 1.22 times the sum of their covalent radii plus 0.1 Å, and hollows of different stacking aren't told apart.", "search": "The learned potential PET-MAD began 18 scans and 40 guesses with the bonds half made, and refined the lowest, which it also tried at 24 other places. Another learned potential climbed from 32 copies of the lowest tops. DFT tried 2 of the lowest paths, and a lower one may exist. Moves between sites and conformers are taken to be faster than the step. One calculator jumped between all these structures, which is the likely cause of any warning on its trajectory's energy.", "known_errors": ["Against 15 barriers of small molecules on Ru, Rh, Ir and NiAl, derived from measurements (three are those of functionals that match molecular beams, one of them RPBE), the mean absolute error was 0.41 eV (46% of the mean size) in rev-vdW-DF2, 0.50 (55%) in r²SCAN+rVV10, 0.35 (39%) in optB88-vdW and 0.16 (18%) in RPBE. On average rev-vdW-DF2 put the 7 from the gas 0.56 eV (77%) too low, the 5 splittings on the surface 0.29 eV (31%) too low and the 3 recombinations 0.28 eV (22%) too high. In rev-vdW-DF2, 29 differences between them of over 0.2 eV (0.87 on average) were 58% off, and 86% had the right sign. So rev-vdW-DF2 missed our pass mark (0.2 eV and 25%, with differences under 50% off and 85% right in sign). RPBE met it. Trends between faces are barely tested. No measured case had a halogen, a precursor or a large ligand, or was on Mo or a silicide.", "In all 26 whole reactions that were checked against tabulated enthalpies (of metal halides, carbonyls and RuO₄), all four methods put the way from the gaseous precursor to the film too far uphill, by a mean 1.6 to 1.9 eV a molecule (47% to 57% of the mean size). Their spread doesn't show this error, and how it's shared among the steps is unknown.", "A random 162 steps were searched again on PET-MAD alone, about three times as hard and from another seed. In rev-vdW-DF2 its top was over 0.1 eV lower (about 14% of a typical barrier) in 24, and that much higher in 11. Only 10 of the lower ones were converged saddles that lead to the products, and those were at most 0.5 eV lower.", "As a test of the program alone, VASP made r²SCAN+rVV10 single points on the same structures for 1099 steps of smaller fragments without spin. Its barriers differed from our DFT code's by a mean 0.004 eV (0.6% of their mean size), and by at most 0.03."], "outcome": "The top is a saddle that was converged on DFT's forces, with a negative curvature along its mode. DFT relaxations from its two sides gave the structures before and after it. Those could stop at 0.05 eV/Å, so either may be a shelf and no true minimum.", "top_above_the_reactants_eV": {"rev-vdW-DF2": 0.06, "r²SCAN+rVV10": 0.07, "optB88-vdW": 0.08, "RPBE": 0.07, "range": "0.02 eV, of values near zero (0.02 eV without RPBE)"}, "top_above_the_free_molecule_eV": {"rev-vdW-DF2": -3.11, "r²SCAN+rVV10": -3.56, "optB88-vdW": -2.95, "RPBE": -2.17, "range": "1.39 eV, 47% of their mean size (0.61 eV without RPBE)", "signs": "agree"}, "reaction_energy_eV": {"rev-vdW-DF2": -0.02, "r²SCAN+rVV10": -0.01, "optB88-vdW": 0.0, "RPBE": -0.02, "range": "0.02 eV, of values near zero (0.02 eV without RPBE)", "signs": "too near zero to tell"}, "rates": {"about": "By transition-state theory, at kT/h over the highest in free energy of the top and the two sides, with no tunnelling, diffusion or count of equivalent paths. Where two fragments meet, a constant is per site, and is to be multiplied by both coverages. The adsorbate's atoms vibrate harmonically on a rigid slab, with imaginary modes and those under 50 cm⁻¹ raised to that, which understates the entropy of what is loosely bound.", "°C": [200, 300, 400], "forward": {"rev-vdW-DF2_zero_point_change_to_the_top_eV": -0.05, "rev-vdW-DF2_prefactor_over_the_top_at_300_°C_per_s": "1.2e+13", "log10_rate_constant_per_s": {"rev-vdW-DF2": [12.9, 13.0, 13.0], "r²SCAN+rVV10": [12.9, 12.9, 13.0], "optB88-vdW": [12.7, 12.8, 12.9], "RPBE": [12.9, 13.0, 13.0], "range": [0.2, 0.2, 0.1], "range_without_RPBE": [0.2, 0.2, 0.1]}}, "backward": {"rev-vdW-DF2_zero_point_change_to_the_top_eV": -0.02, "rev-vdW-DF2_prefactor_over_the_top_at_300_°C_per_s": "1.1e+13", "log10_rate_constant_per_s": {"rev-vdW-DF2": [12.2, 12.4, 12.6], "r²SCAN+rVV10": [12.4, 12.5, 12.6], "optB88-vdW": [12.3, 12.4, 12.6], "RPBE": [12.2, 12.4, 12.6], "range": [0.2, 0.1, 0.0], "range_without_RPBE": [0.2, 0.1, 0.0]}}, "from_the_gas": {"about": "Of an ideal gas that is trapped at every collision, and then either leaves or takes this step, on 15 sites a nm².", "collisions_per_site_and_s_at_10_Pa": [8600.0, 7800.0, 7200.0], "log10_chance_per_collision": {"rev-vdW-DF2": [0.0, 0.0, 0.0], "r²SCAN+rVV10": [0.0, 0.0, 0.0], "optB88-vdW": [0.0, 0.0, 0.0], "RPBE": [0.0, 0.0, 0.0], "range": [0.0, 0.0, 0.0], "range_without_RPBE": [0.0, 0.0, 0.0]}}}, "in_rev-vdW-DF2": {"apart": {"AlH3(N(CH3)3)*": "Al to 1 Al and 2 Rh; H to 1 Rh (×2)", "AlH2(N(CH3)3)*": "Al to 2 Al and 2 Rh; H to 1 Rh", "H*": "H to 1 Al and 2 Rh"}, "along_the_path": {"before": {"eV_against_the_top_on_the_structures_mesh": -0.07, "parting_Al1–H17_Å": 1.95, "bonded": "Al to 1 Al and 2 Rh; H to 1 Rh (×2)"}, "top": {"eV_against_the_top_on_the_structures_mesh": 0.0, "parting_Al1–H17_Å": 2.53, "bonded": "Al to 2 Al and 2 Rh; H to 1 Rh (×2)"}, "after": {"eV_against_the_top_on_the_structures_mesh": -0.07, "parting_Al1–H17_Å": 3.07, "bonded": "Al to 2 Al and 2 Rh; H to 1 Rh; H to 2 Rh"}}, "at_the_top": {"bonds_to_the_slab_Å": {"Al1–Rh(s)": [2.48, 2.52], "Al1–Al(s)": [2.91, 3.12], "H16–Rh(s)": [1.67], "H17–Rh(s)": [1.66]}, "own_bonds_Å": {"Al1–N6": 2.09, "C2–N6": 1.49, "N6–C7": 1.48, "N6–C11": 1.49, "Al1–H15": 1.61, "Al1–H16": 1.94}, "bader_charge_e": 0.68, "bader_charges_e": {"Al1": 2.07, "C2": 0.28, "N6": -1.13, "C7": 0.27, "C11": 0.28}, "work_function_eV": {"clean": 5.05, "with_it": 3.44}, "d_band_centre_of_the_bonded_atoms_when_clean_eV": -1.61, "largest_move_of_a_slab_atom_Å": 0.19, "wavenumbers_cm-1": "357i 48 53 55 122 147 171 239 256 266 290 303 310 320 353 415 417 499 551 689 762 804 975 979 1030 1081 1084 1213 1217 1228 1385 1387 1422 1424 1430 1438 1451 1453 1464 1653 1665 1781 2908 2927 2931 2986 3010 3013 3017 3042 3049", "structure_Å": "Al1 0.00 0.00 1.98; C2 1.77 0.47 4.19; H3 0.98 1.20 4.43; H4 2.30 0.18 5.11; H5 2.48 0.93 3.49; N6 1.16 -0.73 3.56; C7 2.23 -1.70 3.24; H8 2.97 -1.24 2.57; H9 1.81 -2.58 2.74; H10 2.74 -2.01 4.17; C11 0.21 -1.36 4.51; H12 -0.59 -0.65 4.75; H13 0.75 -1.65 5.43; H14 -0.22 -2.26 4.05; H15 -0.98 0.80 2.98; H16 -0.95 -1.65 1.64; H17 1.16 2.13 1.26; Al(s) 1.85 -1.39 -0.10; Al(s) -1.71 1.13 -0.08; Rh(s) 0.98 1.08 -0.02; Rh(s) -0.78 -1.37 0.01"}}, "doubts": ["Some of these results are doubtful; see the notes after them."], "notes_on_the_results": {"doubts": ["On PET-MAD the molecule broke as it landed in 16 of 112 tries, so it probably also has a faster way to split than this one."]}, "run_times": ["a search for a fragment's poses with the learned potential PET-MAD (81 atoms): 670 s on 16 vCPUs (AMD EPYC).", "a search for a step's saddles with the learned potential PET-MAD (81 atoms): 338 s on 16 vCPUs (Intel Xeon).", "rev-vdW-DF2 search for a saddle and its ends in our DFT code, with the learned potential PET-MAD choosing the steps (81 atoms): 289 s on 16 vCPUs (AMD EPYC).", "rev-vdW-DF2 relaxation of a slab in our DFT code (64 atoms): 21 s on 16 vCPUs (AMD EPYC).", "rev-vdW-DF2 single point on a slab in our DFT code, with a search for lower electronic states, 3 runs (64 to 81 atoms): 12 to 153 s each on 16 vCPUs (AMD EPYC).", "r²SCAN+rVV10 single point on a slab in our DFT code, with a search for lower electronic states, 2 runs (64 to 81 atoms): 72 to 109 s each on 16 vCPUs (AMD EPYC).", "optB88-vdW single point on a slab in our DFT code, with a search for lower electronic states, 2 runs (64 to 81 atoms): 21 to 46 s each on 16 vCPUs (AMD EPYC).", "RPBE single point on a slab in our DFT code, with a search for lower electronic states, 2 runs (64 to 81 atoms): 18 to 28 s each on 16 vCPUs (AMD EPYC).", "searches for saddles and their ends with a learned potential, and not DFT (81 atoms): 13 s on one shared H100.", "rev-vdW-DF2 force constants of an adsorbate by finite differences in our DFT code, 3 runs (81 atoms): 218 to 494 s each on 16 vCPUs (AMD EPYC)."]}